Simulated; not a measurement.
{"formula": "HfCo4Zn8", "space_group": "I4/mmm", "property": "relaxed structure and formation energy", "method": {"name": "r²SCAN", "program": "dft", "known_error": "On magnetic metals in our tests, it missed measured formation enthalpies by 0.08 eV per atom and volumes by 2% on average. Its competing phases and elements may have used any of our builds. Put on one zero, their energies agreed within 0.13 meV per atom in nine of ten, but about one magnetic run in fifty ended in another state."}, "notes": ["A learned potential took the relaxation's first steps, and DFT finished it. No distortion of lower symmetry was looked for, except any that an order of spins or orbitals brings, so the crystal may be unstable against one.", "The values with spin–orbit coupling rest on a further run, with no atom moved and the spins started along c. All the others leave it out.", "The hull is built from a list of measured and predicted phases of these elements, in the same method. Most of those were relaxed by a learned potential and then loosely by DFT, which in a few left the potential's cell as it was.", "In our tests the cohesive energies of 22 transition metals missed by 0.4 eV per atom on average, and a compound carries its elements' errors in proportion.", "The states at the Fermi level are averaged over about 0.1 eV.", "A label such as Zn1 counts that element's sites, in the structure's order.", "The formation energy is relative to hcp Hf, ferromagnetic fcc Co (lower in r²SCAN than its usual form) and hcp Zn.", "Our list of phases has no other structure of this formula, so none was compared.", "r²SCAN puts the magnetic metals Cr, Fe and Co too low in energy beside many of their compounds, so one that has been made can seem unstable, most of all where that element is among its competing phases. In our tests, the formation energies of CoSb, Co₂P, Zr₂Co, HfCo₂, FeGe, FeSi and Cr₃Si lay about 0.1 to 0.2 eV per atom above measured ones, but those of Pt's alloys with Cr or Fe (CrPt₃, FePt, FePt₃ and Fe₃Pt) lay about as far below.", "r²SCAN can give a metal moments that are too large, or that the real one lacks, and can choose the wrong order."], "structure": {"cell": {"a": 8.478, "c": 4.851}, "sites": [["Hf", "2a", 0, 0, 0], ["Co", "8f", 0.25, 0.25, 0.25], ["Zn", "8i", 0.3385, 0, 0], ["Zn", "8j", 0.2819, 0.5, 0]], "relaxed_in": "r²SCAN", "before_relaxation": {"source": "a calculated one from the Alexandria database", "space_group": "I4/mmm", "cell": {"a": 8.481, "c": 4.976}, "sites": [["Hf", "2a", 0, 0, 0], ["Co", "8f", 0.25, 0.25, 0.25], ["Zn", "8i", 0.3366, 0, 0], ["Zn", "8j", 0.2824, 0.5, 0]]}}, "values": {"formation_energy_eV_per_atom": -0.1, "energy_above_hull_meV_per_atom": 25, "cohesive_energy_eV_per_atom": 2.95, "band_gap_eV": 0.0, "states_at_fermi_level_per_eV_per_atom": 0.45, "unenhanced_sommerfeld_coefficient_mJ_per_K2_per_mol_of_atoms": 1.05, "density_g_per_cm3": 8.93, "volume_Å3_per_atom": 13.41, "magnetic_order": "ferromagnetic", "kind_of_order_is_decided_in_this_method": true, "net_moment_μB_per_formula_unit": 5.84, "formation_energy_with_spin_orbit_eV_per_atom": -0.1, "band_gap_with_spin_orbit_eV": 0.0, "states_at_fermi_level_with_spin_orbit_per_eV_per_atom": 0.45, "dimensions_of_bonding": 3, "is_polar": false, "nearest_neighbours_Å": {"Co–Co": 2.43, "Co–Zn": 2.46, "Hf–Zn": 2.87}, "neighbours": {"Hf": "12 Zn (4 at 2.87 and 8 at 3.05 Å) and 8 Co at 3.23 Å", "Co": "2 Co at 2.43 Å, 8 Zn (4 at 2.46 and 4 at 2.55 Å) and 2 Hf at 3.23 Å [icosahedron]", "Zn1": "4 Co at 2.55 Å, 9 Zn (5 at 2.63 to 2.75 and 4 at 3.10 Å) and 1 Hf at 2.87 Å", "Zn2": "4 Co at 2.46 Å, 6 Zn (2 at 2.62, 2 at 2.63 and 2 at 2.75 Å) and 2 Hf at 3.05 Å [distorted icosahedron]"}, "lowest_mixture_of_other_formulas": [{"formula": "Co2Zn3", "space_group": "P4_132", "share_of_atoms": 0.635, "formation_energy_eV_per_atom": -0.069, "structure_is_from": "our own calculations"}, {"formula": "Hf5Zn39", "space_group": "C2/m", "share_of_atoms": 0.204, "formation_energy_eV_per_atom": -0.155, "structure_is_by_analogy": true}, {"formula": "HfCoZn", "space_group": "Cmcm", "share_of_atoms": 0.161, "formation_energy_eV_per_atom": -0.308, "structure_is_from": "Alexandria"}], "energy_above_that_mixture_meV_per_atom": 25}, "run_times": {"relaxation_and_ground_state": ["The learned potential PET-OMat, first guess at the structure, which DFT may not use (13 atoms): 11 s on 4 vCPUs (Intel Xeon).", "r²SCAN single point, 3 runs (13 atoms): from 16 s (48 k-points, spin-polarised) to 29 s (256 k-points, spin-polarised, light settings) on 4 vCPUs (Intel Xeon), summing to 61 s.", "r²SCAN single point, 12 runs (spin-polarised): from 18 s (13 atoms, 256 k-points, light settings) to 4.2 min (52 atoms, 160 k-points) on 16 vCPUs (Intel Xeon), summing to 17 min.", "r²SCAN relaxation, 7 runs (spin-polarised): from 22 s (13 atoms, 256 k-points, 5 steps) to 4.6 min (52 atoms, 160 k-points, 4 steps) on 16 vCPUs (Intel Xeon), summing to 19 min.", "r²SCAN single point, 2 runs (spin-polarised, light settings): 67 s (26 atoms, 128 k-points) and 68 s (13 atoms, 256 k-points) on 16 vCPUs (Intel Xeon).", "r²SCAN single point with band energies (13 atoms, 640 k-points, bands at 140 k-points, spin-polarised): 67 s on 16 vCPUs (Intel Xeon).", "r²SCAN single point with density of states (13 atoms, 6×6×6 k-mesh, 12×12×12 k-mesh for the density of states, spin-polarised): 27 s on 16 vCPUs (Intel Xeon).", "r²SCAN+SOC single point with density of states (13 atoms, 6×6×6 k-mesh, 12×12×12 k-mesh for the density of states): 1.7 min on 16 vCPUs (Intel Xeon).", "Together these used 11 vCPU-hours."]}}